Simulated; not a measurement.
{"formula": "Sr3PdGa3", "space_group": "C2/m", "property": "electric field gradients and quadrupole couplings", "method": {"name": "r²SCAN", "program": "our DFT code", "known_error": "In our tests on 74 crystals, 83 quadrupole couplings of various elements lay typically 10% from the measured ones, and within 25% four times in five, though small ones can be far off."}, "notes": ["The gradients are for atoms at rest. Vzz is the tensor's principal value of largest size. A coupling is the size of eQVzz/h, for the isotope's tabulated quadrupole moment Q (Stone, IAEA, INDC(NDS)-0833, 2021). A site's number counts its element's sites in the structure's order.", "The gradient at Pd is what is left of large parts that cancel. In our repeats of gradients over 0.3 × 10²¹ V/m² that passed our other checks, our DFT code's and VASP's sizes differed by over a quarter at 3 of 36 sites of Pd and 12 of 55 of Pt."], "caution": "Some of these results are doubtful; see the notes after them.", "values": {"sites": {"Sr1": {"Vzz_1e21_V_per_m2": 2.78, "asymmetry": 0.7, "isotope": "87Sr", "quadrupole_coupling_size_MHz": 20.5, "highest_NQR_line_MHz": 3.27}, "Sr2": {"Vzz_1e21_V_per_m2": 0.6, "asymmetry": 0.61, "isotope": "87Sr", "quadrupole_coupling_size_MHz": 4.39, "highest_NQR_line_MHz": 0.709}, "Sr3": {"Vzz_1e21_V_per_m2": 2.22, "asymmetry": 0.98, "isotope": "87Sr", "quadrupole_coupling_size_MHz": 16.4, "highest_NQR_line_MHz": 2.5}, "Pd": {"Vzz_1e21_V_per_m2": 5.72, "asymmetry": 0.38, "isotope": "105Pd", "quadrupole_coupling_size_MHz": 91.3, "highest_NQR_line_MHz": 26.6}, "Ga1": {"Vzz_1e21_V_per_m2": -5.47, "asymmetry": 0.84, "Vzz_axis": "along b", "isotope": "69Ga", "quadrupole_coupling_size_MHz": 22.6, "highest_NQR_line_MHz": 12.6}, "Ga2": {"Vzz_1e21_V_per_m2": -1.85, "asymmetry": 0.43, "Vzz_axis": "along c", "isotope": "69Ga", "quadrupole_coupling_size_MHz": 7.66, "highest_NQR_line_MHz": 3.95}, "Ga3": {"Vzz_1e21_V_per_m2": -3.67, "asymmetry": 0.93, "Vzz_axis": "at 28° to its shortest bond (to Pd)", "isotope": "69Ga", "quadrupole_coupling_size_MHz": 15.2, "highest_NQR_line_MHz": 8.6}}}, "structure": {"cell": {"a": 11.619, "b": 4.582, "c": 15.374, "beta": 109.51}, "sites": [["Sr", "4i", 0.0172, 0, 0.3859], ["Sr", "4i", 0.1095, 0, 0.9238], ["Sr", "4i", 0.2438, 0, 0.2317], ["Pd", "4i", 0.2681, 0, 0.6077], ["Ga", "4i", 0.3206, 0, 0.4568], ["Ga", "4i", 0.4058, 0, 0.9225], ["Ga", "4i", 0.4525, 0, 0.7641]], "relaxed_in": "r²SCAN", "starting_structure": "a calculated one from the Alexandria database"}, "ground_state": {"method": "r²SCAN", "program": "our DFT code", "energy_above_hull_meV_per_atom": 47, "magnetic_order": "none"}, "notes_on_the_results": {"notes": ["By Löwdin's projections, Ga1's p orbital along the axis of Vzz holds 0.77 electrons, and the two across it 0.69 each on average; Ga2's p orbital along the axis of Vzz holds 0.75 electrons, and the two across it 0.81 each on average; Ga3's p orbital along the axis of Vzz holds 0.78 electrons, and the two across it 0.79 each on average. These counts move charge from anions to cations, so they compare only between sites with like neighbours, and to about 0.03 electron. In our tests an imbalance of under 0.2 electron followed the gradient poorly.", "At Sr1, Sr2, Sr3 and Pd, a coarser mesh of k-points may change the gradient by up to a quarter, or by 0.04 × 10²¹ V/m² where it is small.", "Where the asymmetry is near 1, Vzz's sign and axis say little."]}, "run_times": {"this_property": ["Our DFT code, r²SCAN single point with electric field gradients, 2 runs (14 atoms): 23 s (288 k-points) and 33 s (540 k-points) on 16 vCPUs (AMD EPYC).", "Our DFT code, r²SCAN single point (14 atoms, 288 k-points): 24 s on 16 vCPUs (AMD EPYC).", "Together these used 21 vCPU-minutes."]}}